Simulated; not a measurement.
{"formula": "Ga3VO7", "space_group": "R3m", "property": "Seebeck coefficient against doping and temperature", "of": {"carriers": "electrons"}, "method": {"name": "Boltzmann equation at a constant relaxation time, on HSE06's bands with spin–orbit coupling, as our own script fitted them to its levels and r²SCAN's", "program": "The DFT code and BoltzTraP2 26.3.1"}, "notes": ["BoltzTraP2 interpolated the bands from 99 k-points that symmetry leaves distinct, and misses further points near the edges by about 5 meV.", "Each mass is that of one parabolic band with as many electrons and the same conductivity or Seebeck coefficient.", "The values without an axis are for grains of all orientations side by side.", "While one sign of carrier conducts, the coefficient depends on how the relaxation time changes with energy, and not on its length. The second set of values has scattering in proportion to the density of states, which in doped crystals missed measurements by more, nearly always falling short, and sometimes had the wrong sign.", "Doping only moves the Fermi level in the static crystal's bands, which is crude at 10²¹ per cm³. Phonon drag and polarons are left out, and whether the crystal can be so doped or so heated isn't calculated.", "The remaining notes are on the crystal's structure and ground state.", "In our tests on thirteen oxides of pentavalent V, the gap in r²SCAN was from 13% narrower than the measured one to 30% wider, and more often wider."], "caution": "Some of these results are doubtful; see the notes after them.", "structure": {"cell": {"a": 8.074, "c": 6.941}, "sites": [["Ga", "9b", 0.1253, 0.8747, 0], ["V", "3a", 0, 0, 0.594], ["O", "3a", 0, 0, 0.8521], ["O", "9b", 0.2031, 0.7969, 0.774], ["O", "9b", 0.2201, 0.7799, 0.1869]], "relaxed_in": "r²SCAN", "starting_structure": "a calculated one, made by putting other elements into a structure from the Materials Project or the Crystallography Open Database and relaxing it with the learned potential PET-OMat"}, "values": {"net_doping_per_cm3": [1e+18, 1e+19, 1e+20, 1e+21], "seebeck_coefficient_microvolt_per_K": {"300 K": [-837, -639, -441, -243], "600 K": [-874, -675, -477, -277], "900 K": [-884, -686, -487, -287]}, "seebeck_coefficient_with_scattering_by_density_of_states_microvolt_per_K": {"300 K": [-807, -608, -410, -216], "600 K": [-861, -663, -464, -266], "900 K": [-886, -689, -490, -292]}, "seebeck_coefficient_by_axis_microvolt_per_K": {"a": {"300 K": [-841, -643, -444, -247], "600 K": [-878, -680, -481, -281], "900 K": [-888, -690, -491, -290]}, "c": {"300 K": [-835, -636, -438, -240], "600 K": [-871, -672, -474, -274], "900 K": [-881, -683, -484, -284]}}, "conductivity_over_relaxation_time_1e18_per_ohm_m_s": {"300 K": [0.0037, 0.037, 0.37, 3.6], "600 K": [0.0027, 0.027, 0.27, 2.6], "900 K": [0.002, 0.02, 0.2, 2.0]}, "conductivity_over_relaxation_time_by_axis_1e18_per_ohm_m_s": {"a": {"300 K": [0.0023, 0.023, 0.23, 2.3], "600 K": [0.0017, 0.017, 0.17, 1.7], "900 K": [0.0013, 0.013, 0.13, 1.3]}, "c": {"300 K": [0.0065, 0.065, 0.65, 6.3], "600 K": [0.0047, 0.047, 0.46, 4.5], "900 K": [0.0035, 0.035, 0.35, 3.4]}}, "fermi_level_above_the_conduction_band_bottom_eV": {"300 K": [-0.19, -0.14, -0.08, -0.01], "600 K": [-0.44, -0.32, -0.2, -0.08], "900 K": [-0.69, -0.52, -0.34, -0.15]}, "conductivity_mass_in_electron_masses": {"300 K": [7.6, 7.6, 7.6, 7.8], "600 K": [10, 10, 10, 11], "900 K": [14, 14, 14, 14]}, "seebeck_mass_in_electron_masses": {"300 K": [14, 14, 14, 14], "600 K": [9.5, 9.5, 9.5, 9.1], "900 K": [6.9, 6.9, 6.8, 6.6]}, "highest_power_factor_over_relaxation_time_1e10_W_per_m_K2_s": {"300 K": 21, "600 K": 20, "900 K": 16}, "doping_at_that_power_factor_per_cm3": {"300 K": 1e+21, "600 K": 1e+21, "900 K": 1e+21}, "seebeck_coefficient_at_that_power_factor_microvolt_per_K": {"300 K": -243, "600 K": -277, "900 K": -287}, "gap_of_these_bands_eV": 4.99}, "ground_state": {"method": "r²SCAN", "program": "dft", "energy_above_hull_meV_per_atom": 22, "magnetic_order": "none"}, "notes_on_the_results": {"notes": ["The electrons are so heavy that they may hop rather than move in bands, which the calculation assumes.", "The bands are r²SCAN's, corrected by a fit to HSE06's own levels at 70 k-points. Near the edges the fit misses a point that is left out of it by about 7 meV, on average.", "The bands have a gap of 4.99 eV, against a gap of 3.72 eV in r²SCAN with spin–orbit coupling.", "Within 0.3 eV of their bottom, the conduction bands have minima at a point near k = (0.01, 0, 0.51) (2 valleys, shared by 2 bands). Here k is in the reciprocal axes of the conventional cell. Valleys with a barrier of under 15 meV between them count as one.", "The highest power factor is sought among the dopings of 10¹⁷ to 10²¹ per cm³ that give the coefficient the carriers' own sign, and leave the Fermi level within 0.5 eV of the gap. At 300, 600 and 900 K it is still rising at one of those limits."], "on_the_method": {"known_error": "In our only tests with gaps over 1 eV in r²SCAN, on three oxides and TiCoSb, whose gaps reach 2.2 eV, it fell short of all 14 measured coefficients, typically by a third."}}, "run_times": {"this_property": ["r²SCAN+SOC single point with band energies, 3 runs (11 atoms, 100 k-points): from 12 s (bands at 23 k-points) to 19 s (bands at 60 k-points) on 16 vCPUs (AMD EPYC), summing to 50 s.", "r²SCAN+SOC single point with band energies (11 atoms, 100 k-points, bands at 8 k-points): 27 s on 4 vCPUs (AMD EPYC).", "Gaussian-process model of a hybrid's correction to the bands, 4 runs: 1 to 3 s each on 4 vCPUs (AMD EPYC), summing to 7 s.", "HSE06+SOC single point with band energies, 3 runs (11 atoms, 28 k-points, light settings): from 1.8 min (bands at 19 k-points) to 2.4 min (bands at 24 k-points) on 16 vCPUs (AMD EPYC), summing to 6.2 min.", "BoltzTraP2, band interpolation and Boltzmann transport (11 atoms, 18 bands, 99 irreducible k-points): 8 s on 4 vCPUs (AMD EPYC).", "BoltzTraP2, band interpolation and search for valleys (11 atoms, 18 bands, 99 irreducible k-points): 2 s on 4 vCPUs (AMD EPYC).", "Together these used 1.9 vCPU-hours."]}}